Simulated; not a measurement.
{"material": "amorphous Y₀.₇Al₀.₃O₁.₀₉N₀.₂₇ on monolayer WS₂", "family": "amorphous insulators on monolayer channels", "design": {"channel": "WS2", "host": "Y", "guest": "Al", "share": 0.3, "nitrogen": 0.2}, "what": "one periodic stack of amorphous Y₀.₇Al₀.₃O₁.₀₉N₀.₂₇ and monolayer WS₂, with two interfaces", "formula": "Al15W12Y35H8N14O58S24", "method": "A stack is periodic, with one perfect trigonal prismatic sheet of 12 formula units between the two faces of a film of the insulator. The film was melted and quenched alone by the learned potential PET-MAD, with every mass set to 25 u, and four hydrogens on each face, which extra anions balance (two H₂O in an oxide). Restraints kept it within 21 Å, the anions apart, and each hydrogen on an anion near its face. That potential, with D3's dispersion, laid the sheet on the film and set the stack's height. Then r²SCAN+rVV10 relaxed its atoms for up to about eight steps at Γ, and r²SCAN at one other k-point lined up the sheet and the film's middle by the potentials at their atoms. The insulator's edges are medians over 6 cells of the glass alone, which PET-MAD quenched and r²SCAN relaxed. They are from PBE0 with 1/ε∞ of exact exchange, in one snapshot of PET-MAD's zero-point and 300 K vibrations. The sheet is cut from the 2H crystal, as r²SCAN+rVV10 relaxes that. Its edges are the free sheet's in HSE06, each moved as spin–orbit coupling moves r²SCAN's. The code is our DFT code, but for the crystal, the spin–orbit shifts and the glass's ε∞, which are VASP's.", "check_against_measurements": {"summary": "This method failed its check, against 20 barriers for holes by photoemission on MoS₂ and WS₂ of one or more layers. A change of insulator was 1.31 eV off (root mean square), where 0.5 was allowed and predicting no change gives 1.28. The values were 1.0 eV off, and the worst, one each of TiO₂ and ZnO, 2.5 eV. Three changes of channel on silica were 0.95 eV off, against 0.57. Six conduction edges by internal photoemission were from 0.4 eV too low to 1.4 eV too high. These figures are from before hydrogen was tethered to the anions in the melt. The channel's gap, which the barrier for electrons subtracts, is unchecked, as are the density, the permittivity and the bonds.", "properties": {}}, "caveats": ["The barriers rest on the dipoles of the film's faces, which the potential and the assumed amount of hydrogen set, and the standard errors leave that out. The potential feels no long-range field, and nothing keeps a film unpolarised. So a stack's barriers are for the film's middle, between faces whose own can differ by 2 eV. An insulator that is grown on a sheet may meet it quite differently, and its screening of the sheet's gap isn't included.", "A stack has a gap if r²SCAN gives it over 0.3 eV at its one k-point. The others are averaged in, and the mean is unsound if they are the majority.", "By our own rule, a cell is partly crystallised if its cations' strongest Bragg peak is over half a perfect crystal's. Glassy ones have 0.15 to 0.4 of it, and some lie between.", "The hybrid's gaps of these glasses can miss those of real films by about 2 eV either way. Silica's is 9.9 eV against a measured 8.9 (Afanas'ev and Stesmans, 2000).", "The quick quench leaves defects in some films, such as molecules of water, or silicon with under four anions."], "against_photoemission": "This very pair wasn't compared. In the check's Y₂O₃ on monolayer WS₂, the barrier for holes is 1.40 eV below one group's measured value. Nitrogen moves the valence edge, and this design may miss by another amount.", "this_stack": {"electron_barrier_ev": 3.194, "hole_barrier_ev": -0.818, "r2scan_gap_at_one_k_point_ev": 0.082}, "mean_of_all_stacks": {"electron_barrier_ev": 2.818, "hole_barrier_ev": -0.444, "percent_with_a_gap": 75.0}, "partly_crystallised": false, "strongest_bragg_peak_of_the_cations": 0.231, "closest_pair_across_without_hydrogen": {"atoms": "S–O", "angstrom": 3.17}, "hydrogens_on_no_anion": 0, "oxygens_with_two_or_more_hydrogens": 0, "quench_ps": 13.8, "structure_from_learned_potential": {"lattice_angstrom": [[10.97, 0.0, 0.0], [-5.485, 9.5, 0.0], [0.0, 0.0, 25.277]], "sites_fractional": [["W", 0.1773, 0.6786, 0.0618], ["S", 0.8439, 0.3458, 0.9989], ["S", 0.8454, 0.3474, 0.1224], ["W", 0.3457, 0.0128, 0.0626], ["S", 0.0123, 0.6807, 0.9994], ["S", 0.0111, 0.6779, 0.1236], ["W", 0.1783, 0.1796, 0.0624], ["S", 0.8463, 0.8479, 0.0019], ["S", 0.8456, 0.8457, 0.1242], ["W", 0.3446, 0.5114, 0.0617], ["S", 0.0107, 0.1784, 0.0008], ["S", 0.0113, 0.1806, 0.124], ["W", 0.513, 0.8465, 0.0628], ["S", 0.1788, 0.5131, 0.9996], ["S", 0.1764, 0.5111, 0.1221], ["W", 0.5113, 0.3454, 0.062], ["S", 0.1792, 0.0129, 0.0009], ["S", 0.1789, 0.0129, 0.1242], ["W", 0.6787, 0.6782, 0.0626], ["S", 0.3445, 0.3452, 0.0001], ["S", 0.3451, 0.3461, 0.1242], ["W", 0.8445, 0.0134, 0.0627], ["S", 0.5128, 0.6798, 0.0005], ["S", 0.5116, 0.6787, 0.1236], ["W", 0.6783, 0.1796, 0.0613], ["S", 0.3468, 0.8453, 0.0022], ["S", 0.3438, 0.8448, 0.1243], ["W", 0.8447, 0.513, 0.0611], ["S", 0.5105, 0.1778, 0.9999], ["S", 0.5128, 0.18, 0.1239], ["W", 0.0125, 0.8457, 0.0626], ["S", 0.677, 0.512, 0.9999], ["S", 0.6788, 0.5117, 0.1238], ["W", 0.0105, 0.3455, 0.061], ["S", 0.6784, 0.0118, 0.0003], ["S", 0.6783, 0.0153, 0.1239], ["O", 0.1125, 0.6557, 0.5526], ["O", 0.0177, 0.1782, 0.6739], ["O", 0.2008, 0.5589, 0.241], ["Y", 0.6808, 0.0976, 0.4827], ["Y", 0.2184, 0.3624, 0.7075], ["Y", 0.6097, 0.6364, 0.7169], ["N", 0.2102, 0.3232, 0.7956], ["Al", 0.9471, 0.6063, 0.3667], ["O", 0.4999, 0.3458, 0.4074], ["O", 0.8372, 0.4408, 0.788], ["O", 0.9852, 0.898, 0.453], ["Al", 0.3411, 0.5996, 0.3629], ["N", 0.1842, 0.4286, 0.3496], ["O", 0.6605, 0.6178, 0.7957], ["O", 0.2225, 0.8941, 0.4852], ["Y", 0.8188, 0.9945, 0.7072], ["Y", 0.6237, 0.7805, 0.8377], ["Al", 0.8647, 0.9392, 0.5706], ["Y", 0.0227, 0.3885, 0.4145], ["Al", 0.0334, 0.1754, 0.8154], ["N", 0.9901, 0.7845, 0.3553], ["O", 0.4391, 0.3604, 0.5316], ["Y", 0.2329, 0.3447, 0.5678], ["Y", 0.9791, 0.7288, 0.5075], ["O", 0.5078, 0.8946, 0.5216], ["Y", 0.9697, 0.4336, 0.5596], ["Y", 0.7402, 0.3006, 0.3269], ["N", 0.8833, 0.4433, 0.6409], ["O", 0.9732, 0.5704, 0.4343], ["N", 0.6272, 0.9661, 0.4134], ["Y", 0.6308, 0.5932, 0.5483], ["Al", 0.944, 0.3059, 0.6645], ["O", 0.4141, 0.6321, 0.8458], ["O", 0.6509, 0.0016, 0.8522], ["O", 0.4498, 0.6032, 0.5065], ["O", 0.4484, 0.4073, 0.7256], ["N", 0.1425, 0.9741, 0.6724], ["O", 0.0054, 0.2775, 0.2656], ["O", 0.3867, 0.4231, 0.2712], ["Y", 0.8594, 0.8363, 0.29], ["O", 0.1218, 0.4245, 0.6215], ["Y", 0.4813, 0.0563, 0.8332], ["O", 0.8342, 0.7787, 0.7042], ["O", 0.5706, 0.2167, 0.4972], ["O", 0.7916, 0.964, 0.5092], ["Al", 0.437, 0.7936, 0.7313], ["O", 0.117, 0.3624, 0.4906], ["Al", 0.9728, 0.3991, 0.7901], ["N", 0.3358, 0.7187, 0.4121], ["O", 0.2348, 0.1635, 0.4613], ["O", 0.9713, 0.4861, 0.3257], ["O", 0.3262, 0.5978, 0.736], ["Y", 0.572, 0.499, 0.3285], ["N", 0.7729, 0.8534, 0.3657], ["O", 0.8028, 0.9804, 0.2323], ["O", 0.2475, 0.1497, 0.3523], ["O", 0.0397, 0.107, 0.8806], ["O", 0.3995, 0.0414, 0.3847], ["O", 0.0683, 0.0245, 0.2614], ["Y", 0.7083, 0.4212, 0.4487], ["Y", 0.1086, 0.9429, 0.8809], ["Al", 0.8321, 0.1435, 0.2557], ["O", 0.7406, 0.6548, 0.4541], ["Y", 0.3505, 0.1085, 0.5218], ["Al", 0.0915, 0.4513, 0.2933], ["O", 0.793, 0.492, 0.5318], ["Y", 0.0425, 0.8886, 0.7498], ["Y", 0.1638, 0.6288, 0.6718], ["O", 0.9514, 0.0181, 0.7777], ["O", 0.0349, 0.4086, 0.7228], ["Y", 0.4526, 0.6215, 0.2388], ["N", 0.8582, 0.7672, 0.5685], ["Y", 0.465, 0.9003, 0.3575], ["Al", 0.276, 0.5113, 0.8088], ["Y", 0.3856, 0.2636, 0.7976], ["Y", 0.6499, 0.3008, 0.5831], ["O", 0.3943, 0.865, 0.7846], ["Y", 0.1882, 0.2515, 0.2963], ["Y", 0.2999, 0.7439, 0.4961], ["O", 0.5489, 0.2627, 0.662], ["O", 0.1012, 0.7193, 0.732], ["Y", 0.8691, 0.6639, 0.6409], ["Y", 0.1802, 0.7406, 0.8139], ["O", 0.7502, 0.9291, 0.6232], ["Al", 0.1213, 0.1064, 0.6376], ["O", 0.6595, 0.6575, 0.2645], ["Y", 0.3669, 0.0319, 0.6788], ["O", 0.6104, 0.8285, 0.7444], ["Y", 0.7501, 0.5333, 0.8455], ["O", 0.2907, 0.8914, 0.8889], ["O", 0.1246, 0.5243, 0.8241], ["O", 0.7522, 0.2428, 0.2365], ["O", 0.7293, 0.7039, 0.8936], ["Y", 0.5665, 0.9508, 0.6029], ["Al", 0.7868, 0.0251, 0.376], ["O", 0.5382, 0.275, 0.3105], ["N", 0.0588, 0.0996, 0.5684], ["Al", 0.4237, 0.2011, 0.3639], ["Y", 0.5916, 0.7662, 0.4457], ["Y", 0.1756, 0.9592, 0.4053], ["Y", 0.3625, 0.3996, 0.452], ["N", 0.2366, 0.0267, 0.8115], ["N", 0.3938, 0.8322, 0.6657], ["O", 0.7796, 0.2109, 0.561], ["O", 0.5048, 0.1543, 0.7555], ["O", 0.9903, 0.7476, 0.8392], ["O", 0.452, 0.0723, 0.5932], ["N", 0.2926, 0.2777, 0.639], ["Y", 0.7077, 0.3062, 0.7213], ["Al", 0.8607, 0.7862, 0.4058], ["O", 0.7822, 0.2859, 0.4142], ["Y", 0.0151, 0.1039, 0.4796], ["O", 0.4248, 0.7142, 0.3072], ["O", 0.7714, 0.1666, 0.6878], ["O", 0.7495, 0.0956, 0.3179], ["O", 0.4745, 0.57, 0.3899], ["O", 0.9091, 0.2312, 0.815], ["O", 0.5584, 0.311, 0.8506], ["N", 0.6245, 0.5369, 0.6345], ["O", 0.7605, 0.5037, 0.36], ["Al", 0.4744, 0.3698, 0.6589], ["O", 0.9423, 0.1583, 0.4063], ["H", 0.6763, 0.2201, 0.2123], ["H", 0.8344, 0.9734, 0.1974], ["H", 0.1549, 0.5351, 0.2068], ["H", 0.1357, 0.9964, 0.2714], ["H", 0.7444, 0.0833, 0.8451], ["H", 0.7374, 0.7194, 0.9311], ["H", 0.0236, 0.1503, 0.911], ["H", 0.3107, 0.8522, 0.9198]]}, "structure_after_r2scan": {"lattice_angstrom": [[10.97, 0.0, 0.0], [-5.485, 9.5, 0.0], [0.0, 0.0, 25.277]], "sites_fractional": [["W", 0.2425, 0.7265, 0.058], ["S", 0.9092, 0.3928, 0.9962], ["S", 0.909, 0.3927, 0.1204], ["W", 0.4091, 0.0588, 0.058], ["S", 0.0749, 0.7258, 0.9961], ["S", 0.076, 0.7254, 0.1206], ["W", 0.2424, 0.2263, 0.0583], ["S", 0.9097, 0.893, 0.9972], ["S", 0.9092, 0.8917, 0.1206], ["W", 0.4085, 0.5576, 0.0579], ["S", 0.0753, 0.2267, 0.9971], ["S", 0.076, 0.2264, 0.1208], ["W", 0.576, 0.8936, 0.0586], ["S", 0.242, 0.5588, 0.996], ["S", 0.2434, 0.5601, 0.1196], ["W", 0.5746, 0.3917, 0.0583], ["S", 0.2417, 0.0588, 0.9961], ["S", 0.2429, 0.0595, 0.1202], ["W", 0.7424, 0.7248, 0.0588], ["S", 0.4087, 0.3918, 0.9958], ["S", 0.4087, 0.3921, 0.1205], ["W", 0.9086, 0.0595, 0.0589], ["S", 0.5749, 0.7261, 0.9971], ["S", 0.5745, 0.7251, 0.1206], ["W", 0.7424, 0.226, 0.0581], ["S", 0.4103, 0.8927, 0.9962], ["S", 0.4086, 0.8926, 0.1204], ["W", 0.9091, 0.5592, 0.0585], ["S", 0.5756, 0.2257, 0.9959], ["S", 0.5752, 0.2253, 0.1201], ["W", 0.0759, 0.892, 0.0588], ["S", 0.7418, 0.5573, 0.9966], ["S", 0.7419, 0.5578, 0.1206], ["W", 0.0754, 0.3927, 0.0584], ["S", 0.7427, 0.0592, 0.9962], ["S", 0.7419, 0.0606, 0.1202], ["O", 0.0956, 0.6419, 0.5622], ["O", 0.9941, 0.1716, 0.6729], ["O", 0.1872, 0.5476, 0.2431], ["Y", 0.6644, 0.088, 0.4795], ["Y", 0.1927, 0.3597, 0.711], ["Y", 0.5966, 0.6327, 0.7148], ["N", 0.1895, 0.3167, 0.8009], ["Al", 0.9349, 0.5924, 0.3709], ["O", 0.4851, 0.3267, 0.4071], ["O", 0.8179, 0.4281, 0.7918], ["O", 0.9666, 0.8835, 0.4574], ["Al", 0.3261, 0.5767, 0.3671], ["N", 0.1706, 0.4059, 0.3525], ["O", 0.6412, 0.6122, 0.7944], ["O", 0.2038, 0.8789, 0.4886], ["Y", 0.795, 0.9859, 0.7074], ["Y", 0.6057, 0.7712, 0.8361], ["Al", 0.8477, 0.9155, 0.5753], ["Y", 0.0058, 0.3725, 0.4177], ["Al", 0.0159, 0.163, 0.8204], ["N", 0.9773, 0.7706, 0.3598], ["O", 0.4351, 0.3486, 0.5318], ["Y", 0.2418, 0.3805, 0.5663], ["Y", 0.9631, 0.715, 0.511], ["O", 0.4894, 0.8758, 0.5176], ["Y", 0.9399, 0.4073, 0.5591], ["Y", 0.7277, 0.2887, 0.3294], ["N", 0.8484, 0.413, 0.6403], ["O", 0.9567, 0.5534, 0.4389], ["N", 0.6044, 0.9444, 0.4131], ["Y", 0.6211, 0.5803, 0.5519], ["Al", 0.9179, 0.2927, 0.6673], ["O", 0.3943, 0.6315, 0.8492], ["O", 0.6168, 0.9825, 0.851], ["O", 0.4133, 0.5762, 0.5159], ["O", 0.4259, 0.4058, 0.7267], ["N", 0.1637, 0.0174, 0.6802], ["O", 0.9997, 0.2692, 0.265], ["O", 0.3767, 0.4119, 0.2713], ["Y", 0.8507, 0.8218, 0.2941], ["O", 0.102, 0.4207, 0.623], ["Y", 0.4386, 0.0228, 0.8269], ["O", 0.8231, 0.7784, 0.7045], ["O", 0.5493, 0.1972, 0.4973], ["O", 0.7641, 0.9306, 0.5138], ["Al", 0.4097, 0.7724, 0.7258], ["O", 0.0855, 0.3499, 0.4975], ["Al", 0.9441, 0.3735, 0.7975], ["N", 0.3132, 0.6923, 0.4159], ["O", 0.2143, 0.1499, 0.4643], ["O", 0.9614, 0.4716, 0.3301], ["O", 0.2881, 0.5898, 0.7435], ["Y", 0.5589, 0.4852, 0.331], ["N", 0.765, 0.8439, 0.3675], ["O", 0.8047, 0.9763, 0.2325], ["O", 0.2343, 0.1389, 0.3534], ["O", 0.0223, 0.0803, 0.8827], ["O", 0.3787, 0.0228, 0.3852], ["O", 0.0581, 0.0092, 0.2599], ["Y", 0.6895, 0.4065, 0.4512], ["Y", 0.0911, 0.9146, 0.8775], ["Al", 0.826, 0.135, 0.258], ["O", 0.7228, 0.6398, 0.4577], ["Y", 0.3316, 0.0942, 0.5259], ["Al", 0.0822, 0.438, 0.2969], ["O", 0.7754, 0.4739, 0.5334], ["Y", 0.0297, 0.8984, 0.7483], ["Y", 0.1547, 0.6379, 0.6488], ["O", 0.9317, 0.0162, 0.7771], ["O", 0.9925, 0.3763, 0.7296], ["Y", 0.4438, 0.6114, 0.2411], ["N", 0.8468, 0.7465, 0.5742], ["Y", 0.4339, 0.8719, 0.3613], ["Al", 0.2518, 0.5036, 0.8148], ["Y", 0.3744, 0.2685, 0.8004], ["Y", 0.6262, 0.2841, 0.5858], ["O", 0.3513, 0.8659, 0.7644], ["Y", 0.1787, 0.2376, 0.2956], ["Y", 0.2776, 0.7261, 0.4984], ["O", 0.5204, 0.2483, 0.6648], ["O", 0.0614, 0.7116, 0.7086], ["Y", 0.8537, 0.6414, 0.647], ["Y", 0.136, 0.7034, 0.7913], ["O", 0.7292, 0.9066, 0.6258], ["Al", 0.1118, 0.1188, 0.6376], ["O", 0.6481, 0.6465, 0.2671], ["Y", 0.3653, 0.0212, 0.6841], ["O", 0.5821, 0.8151, 0.7455], ["Y", 0.7348, 0.5315, 0.844], ["O", 0.2549, 0.8395, 0.8772], ["O", 0.0965, 0.5121, 0.8285], ["O", 0.7474, 0.2341, 0.2362], ["O", 0.7439, 0.7233, 0.8909], ["Y", 0.5608, 0.9429, 0.5978], ["Al", 0.7682, 0.0089, 0.3778], ["O", 0.5255, 0.2606, 0.3105], ["N", 0.0366, 0.0719, 0.5715], ["Al", 0.4091, 0.1832, 0.3631], ["Y", 0.5735, 0.7556, 0.4535], ["Y", 0.1581, 0.9511, 0.4092], ["Y", 0.3515, 0.3779, 0.453], ["N", 0.2226, 0.029, 0.8145], ["N", 0.383, 0.806, 0.6571], ["O", 0.7534, 0.1861, 0.5604], ["O", 0.4937, 0.1594, 0.7601], ["O", 0.9749, 0.7418, 0.8243], ["O", 0.436, 0.0573, 0.5951], ["N", 0.2754, 0.2957, 0.6371], ["Y", 0.6939, 0.3038, 0.7213], ["Al", 0.844, 0.7718, 0.4097], ["O", 0.7622, 0.2725, 0.4154], ["Y", 0.9935, 0.0873, 0.4866], ["O", 0.4076, 0.6903, 0.3105], ["O", 0.7385, 0.1481, 0.6889], ["O", 0.7464, 0.0904, 0.32], ["O", 0.4628, 0.554, 0.3942], ["O", 0.8883, 0.2143, 0.8286], ["O", 0.5425, 0.3322, 0.8556], ["N", 0.6108, 0.5206, 0.6372], ["O", 0.7482, 0.4914, 0.3622], ["Al", 0.451, 0.3603, 0.6615], ["O", 0.9108, 0.1405, 0.4154], ["H", 0.6593, 0.2015, 0.2183], ["H", 0.8758, 0.9883, 0.2072], ["H", 0.134, 0.5139, 0.2108], ["H", 0.1272, 0.9815, 0.2677], ["H", 0.7108, 0.067, 0.8462], ["H", 0.7307, 0.7257, 0.9283], ["H", 0.9775, 0.1031, 0.9105], ["H", 0.2789, 0.7835, 0.8997]]}, "definitions": "The barrier for holes is the channel's valence edge less the insulator's, and that for electrons is the insulator's conduction edge less the channel's. By our own rule, the glass's valence edge passes over one filled level for every 20 anions, which in oxides usually puts it 0.2 to 0.7 eV under the highest, and with nitrogen can put it further. Its conduction edge passes over up to as many empty levels that are spread over fewer than ten atoms.", "run_times": ["r²SCAN and HSE06 on the channel in our DFT code, 2 runs (3 to 12 atoms): 22 to 28 s each on 16 vCPUs (AMD EPYC, Intel Xeon).", "melt, quench and vibrations of the glass with PET-MAD, 6 runs (104 atoms): 1,314 to 2,002 s each on 4 vCPUs (AMD EPYC, Intel Xeon).", "r²SCAN relaxation of the glass in our DFT code, 6 runs (104 atoms): 103 to 409 s each on 16 vCPUs (AMD EPYC, Intel Xeon).", "levels of the glass in our DFT code, once with HSE06 and twice with dielectric-dependent PBE0, 6 runs (104 atoms): 169 to 601 s each on 16 vCPUs (AMD EPYC, Intel Xeon).", "melt and quench of the film with PET-MAD, 16 runs (130 atoms): 887 to 4,078 s each on 4 vCPUs (AMD EPYC, Intel Xeon).", "relaxation of the sheet on the film with PET-MAD and D3, 16 runs (166 atoms): 434 to 767 s each on 4 vCPUs (AMD EPYC).", "r²SCAN+rVV10 relaxation of the stack in our DFT code, 16 runs (166 atoms): 81 to 273 s each on 16 vCPUs (AMD EPYC, Intel Xeon)."]}